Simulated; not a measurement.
{"formula": "KHgSbSe3", "space_group": "P2_1/m", "property": "electric field gradients and quadrupole couplings", "method": {"name": "r²SCAN+rVV10", "program": "dft", "known_error": "These runs use's own PAW data, which differ from the ground state's."}, "notes": ["The gradients are for atoms at rest. Vzz is the tensor's principal value of largest size. A coupling is the size of eQVzz/h, for the isotope's tabulated quadrupole moment Q (Stone, IAEA, INDC(NDS)-0833, 2021). A site's number counts its element's sites in the structure's order.", "Spin–orbit coupling is left out, which can move the gradients at and beside Hg and Sb. In our tests it moved some heavy elements' by next to nothing, and Bi's in Bi₂Se₃ by over half.", "We haven't compared a gradient at Hg with measurement, so the known error doesn't cover it.", "The remaining notes are on the crystal's structure and ground state.", "The gap in r²SCAN+rVV10 is typically 20 to 30% too narrow, by our tests."], "values": {"sites": {"K": {"Vzz_1e21_V_per_m2": 0.46, "asymmetry": 0.02, "isotope": "39K", "quadrupole_coupling_size_MHz": 0.673, "highest_NQR_line_MHz": 0.336}, "Hg": {"Vzz_1e21_V_per_m2": 15.2, "asymmetry": 0.24, "Vzz_axis": "towards a neighbouring Se", "isotope": "201Hg", "quadrupole_coupling_size_MHz": 142, "highest_NQR_line_MHz": 71.7}, "Sb": {"Vzz_1e21_V_per_m2": -16.4, "asymmetry": 0.01, "isotope": "121Sb", "quadrupole_coupling_size_MHz": 215, "highest_NQR_line_MHz": 64.6}, "Se1": {"Vzz_1e21_V_per_m2": -7.61, "asymmetry": 0.4}, "Se2": {"Vzz_1e21_V_per_m2": 19.0, "asymmetry": 0.01}, "Se3": {"Vzz_1e21_V_per_m2": -9.79, "asymmetry": 0.61}}}, "structure": {"cell": {"a": 8.764, "b": 4.232, "c": 9.94, "beta": 102.73}, "sites": [["K", "2e", 0.1907, 0.25, 0.2441], ["Hg", "2e", 0.1032, 0.25, 0.6166], ["Sb", "2e", 0.6662, 0.25, 0.1232], ["Se", "2e", 0.1167, 0.25, 0.8874], ["Se", "2e", 0.565, 0.25, 0.8575], ["Se", "2e", 0.7761, 0.25, 0.4859]], "relaxed_in": "r²SCAN+rVV10", "starting_structure": "a calculated one from the Alexandria database"}, "ground_state": {"method": "r²SCAN+rVV10", "program": "dft", "energy_above_hull_meV_per_atom": 38, "magnetic_order": "none"}, "run_times": {"this_property": ["r²SCAN+rVV10 single point with electric field gradients (12 atoms, 100 k-points): 37 s on 4 vCPUs (Intel Xeon)."]}}